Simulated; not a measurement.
{"formula": "La6Sb3Se2S", "space_group": "C2/m", "property": "optical response and colour of a metal", "method": {"name": "r²SCAN+rVV10", "program": "dft", "known_error": "In our tests on 21 metals, its reflectance near 633 nm missed the measured one by 4 percentage points in the median, but by 19 to 28 in copper, TiN and AuAl₂, and in an earlier test by 38 in VN."}, "notes": ["The spectrum is that of independent particles, without local fields or spin–orbit coupling. The free electrons' damping isn't calculated, but taken as 0.1 eV. The transitions between bands are smeared by 0.1 eV, and their lifetimes, which would smooth peaks and dips, are left out.", "A reflectance is a flat surface's at normal incidence, and the colour is that of its mirror reflection in daylight. They and ε are means over polarisations. The film is free-standing and has that mean ε, and the sunlight is AM1.5G. The sphere is far smaller than the wavelength, and a value for a range is a mean over photon energy.", "r²SCAN+rVV10 misplaces the f levels of La, so the transitions from or to them are unreliable.", "The lowest plasmon is taken as the first energy at which ε₁ rises through zero with an ε₂ under 2, or under 5 if that zero is sharp. The strongest peak of energy loss can lie far higher."], "structure": {"cell": {"a": 19.305, "b": 4.45, "c": 8.848, "beta": 102.8}, "sites": [["La", "4i", 0.1607, 0, 0.5867], ["La", "4i", 0.1686, 0, 0.0784], ["La", "4i", 0.4988, 0, 0.2636], ["Sb", "2a", 0, 0, 0], ["Sb", "4i", 0.3318, 0, 0.6658], ["Se", "4i", 0.3339, 0, 0.1665], ["S", "2c", 0, 0, 0.5]], "relaxed_in": "r²SCAN+rVV10", "starting_structure": "a calculated one from the Alexandria database"}, "values": {"unscreened_plasma_energy_of_free_electrons_eV": 3.28, "least_unscreened_plasma_energy_over_polarisations_eV": 3.1, "polarisation_of_plasmon_and_onset": "in the direction in which the crystal conducts best", "lowest_plasmon_eV": 1.27, "interband_onset_eV": null, "width_of_clear_window_above_plasmon_eV": 0.0, "reflectance_percent": {"450 nm": 32, "550 nm": 29, "633 nm": 27, "650 nm": 27}, "permittivity_at_633_nm": {"ε1": 6.9, "ε2": 5.3}, "interband_ε2": {"0.5 eV": 20, "0.75 eV": 5.6, "1 eV": 2.5, "1.25 eV": 1.4, "1.5 eV": 1.7, "2 eV": 5.2, "3 eV": 7.8, "5 eV": 7.3}, "colour_CIELAB": {"L*": 61, "a*": -3, "b*": -4, "C*": 5}, "sunlight_absorbed_by_an_opaque_piece_percent": 62, "daylight_through_a_10_nm_film_percent": 52, "width_of_hyperbolic_range_eV": 0.0, "absorption_of_a_small_sphere_in_water_um2_per_um3": {"400 to 700 nm": 12, "700 to 1350 nm": 15}, "mean_interband_ε2_from_800_to_2500_nm": 4.4}, "ground_state": {"method": "r²SCAN+rVV10", "program": "dft", "energy_above_hull_meV_per_atom": 21, "magnetic_order": "none"}, "notes_on_the_results": {"notes": ["The free electrons' plasma energy is 3.28 eV (3.5 at 27° from a, 3.2 along b and 3.1 at 40° from c). The plasmon is given for light polarised in the direction in which the crystal conducts best. With the transitions between bands, the lowest plasmon lies at 1.27 eV, where that polarisation's ε₁ rises through zero and ε₂, with the free electrons' part, is 1.9.", "Up to 8 eV, the mean ε₂ of the transitions between bands has a local peak of 8.4 at 3.3 eV. For light polarised in the direction in which the crystal conducts best, the ε₂ of the transitions between bands is already over 1 at 0.3 eV, the lowest energy that is looked at, so no onset is given. It is over 1 at the plasmon, so no clear window, in which it would stay under 1, opens there.", "Between 0.5 and 5 eV, a small sphere of it in water absorbs with its most prominent peak at 1.15 eV, where its cross-section for each volume is 49 μm² per μm³ and ε is −3.3 + 2.4i for the polarisation that absorbs most. The sphere's plasmon needs ε₁ near −3.5 and a small ε₂.", "From 6.17 eV to 6.61 eV, ε₁ is negative for one polarisation and positive for another. But to count as hyperbolic it has to be larger in size than ε₂ in both, and no such range is 0.05 eV wide. Within that stretch it comes nearest at 6.55 eV, where ε is −0.57 + 7.1i along b and 0.63 + 7.6i at 33° from c."]}, "run_times": {"this_property": ["r²SCAN+rVV10 single point with independent-particle optics (12 atoms, 200 k-points, 100-point k-mesh for the optics, 248 bands, k·p interpolation between the k-points): 1.8 min on 16 vCPUs (AMD EPYC)."]}}